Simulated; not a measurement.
{"formula": "MnTi4S8", "space_group": "C2/m", "property": "relaxed structure and formation energy", "method": {"name": "r²SCAN", "program": "dft", "known_error": "On magnetic metals in our tests, it missed measured formation enthalpies by 0.08 eV per atom and volumes by 2% on average. Its competing phases and elements may have used any of our builds. Put on one zero, their energies agreed within 0.13 meV per atom in nine of ten, but about one magnetic run in fifty ended in another state."}, "notes": ["A learned potential took the relaxation's first steps, and DFT finished it. No distortion of lower symmetry was looked for, except any that an order of spins or orbitals brings, so the crystal may be unstable against one.", "The hull is built from a list of measured and predicted phases of these elements, in the same method. Most of those were relaxed by a learned potential and then loosely by DFT, which in a few left the potential's cell as it was.", "In our tests the cohesive energies of 22 transition metals missed by 0.4 eV per atom on average, and a compound carries its elements' errors in proportion.", "The states at the Fermi level are averaged over about 0.1 eV.", "A label such as Mn1 counts that element's sites, in the structure's order.", "The formation energy is relative to antiferromagnetic δ-Mn (lower in r²SCAN than its usual form), ω-Ti (lower in r²SCAN than its usual form) and orthorhombic S₈.", "Without a U, r²SCAN can turn an insulating sulfide or selenide with moments into a metal, as r²SCAN did GaV₄S₈ in our tests, though most such metals had no gap in HSE06 either.", "r²SCAN can give a metal moments that are too large, or that the real one lacks, and can choose the wrong order."], "caution": "Some of these results are doubtful; see the notes after them.", "structure": {"cell": {"a": 12.739, "b": 6.861, "c": 11.896, "beta": 108.04}, "sites": [["Mn", "2a", 0, 0, 0], ["Mn", "2d", 0, 0.5, 0.5], ["Ti", "4e", 0.25, 0.25, 0], ["Ti", "4f", 0.25, 0.25, 0.5], ["Ti", "4i", 0.2494, 0, 0.741], ["Ti", "4i", 0.2504, 0, 0.2495], ["S", "4i", 0.1326, 0, 0.8776], ["S", "4i", 0.1352, 0, 0.378], ["S", "4i", 0.3655, 0, 0.1214], ["S", "4i", 0.371, 0, 0.6234], ["S", "8j", 0.1299, 0.2497, 0.6271], ["S", "8j", 0.132, 0.2498, 0.128]], "relaxed_in": "r²SCAN", "before_relaxation": {"source": "a calculated one from the Alexandria database", "space_group": "R-3m", "cell": {"a": 6.829, "c": 18.182}, "sites": [["Mn", "3a", 0, 0, 0], ["Ti", "3b", 0, 0, 0.5], ["Ti", "9d", 0.5, 0, 0.5], ["S", "6c", 0, 0, 0.2444], ["S", "18h", 0.1663, 0.8337, 0.5805]]}}, "values": {"formation_energy_eV_per_atom": -1.486, "energy_above_hull_meV_per_atom": 27, "cohesive_energy_eV_per_atom": 4.99, "band_gap_eV": 0.0, "states_at_fermi_level_per_eV_per_atom": 0.3, "unenhanced_sommerfeld_coefficient_mJ_per_K2_per_mol_of_atoms": 0.71, "density_g_per_cm3": 3.38, "volume_Å3_per_atom": 19.01, "magnetic_order": "ferrimagnetic", "kind_of_order_is_decided_in_this_method": false, "net_moment_μB_per_formula_unit": 0.94, "dimensions_of_bonding": 3, "is_polar": false, "nearest_neighbours_Å": {"Ti–S": 2.39, "Mn–S": 2.52}, "neighbours": {"Mn1 and Mn2": "6 S at 2.52 to 2.55 Å [MnS₆ octahedron, angles 85 to 95°]", "Ti1, Ti2, Ti3 and Ti4": "6 S at 2.39 to 2.52 Å [TiS₆ octahedron, angles 87 to 95°]", "S1, S5 and S6": "3 Ti at 2.41 to 2.52 Å and 1 Mn at 2.53 to 2.55 Å", "S2 and S3": "3 Ti at 2.42 to 2.43 Å", "S4": "3 Ti (1 at 2.39 and 2 at 2.46 Å) and 1 Mn at 2.52 Å"}, "shortest_distances_of_other_pairs_Å": {"Ti–Ti": 3.34, "Mn–Ti": 3.62}, "lowest_mixture_of_other_formulas": [{"formula": "MnTi3S6", "space_group": "R-3", "share_of_atoms": 0.513, "formation_energy_eV_per_atom": -1.509, "structure_is_by_analogy": true}, {"formula": "MnTi6S12", "space_group": "C2/m", "share_of_atoms": 0.487, "formation_energy_eV_per_atom": -1.508, "structure_is_by_analogy": true}], "energy_above_that_mixture_meV_per_atom": 22}, "notes_on_the_results": {"notes": ["The crystal's relaxation began in space group R-3m with 13 atoms in the primitive cell, and didn't keep that symmetry.", "Through its 6 S, each Mn shares edges with 6 Ti, and corners with 6 Ti. Through their 6 S, Ti1, Ti2 and Ti4 each share edges with 2 Mn and 6 Ti. Through its 6 S, Ti3 shares edges with 6 Ti, and corners with 6 Mn.", "The crystal lies 27 meV per atom above another structure of this formula, one built by analogy with a form of FeTi₄S₈, in space group C2/m too but with its atoms arranged differently. That structure has a formation energy of −1.513 eV per atom and 18.5 Å³ per atom, and is listed with 13 atoms in its primitive cell. On its own mesh of k-points, that structure's gap is zero in r²SCAN (a full calculation may find another magnetic order, and a gap that differs by about 1 eV).", "The magnetic order is undecided, since the runs disagree on how the lowest states rank.", "Against the structure on which the magnetic orders were first compared, the lowest one's relaxation shifts atoms by up to 0.11 Å."]}, "run_times": {"relaxation_and_ground_state": ["The learned potential PET-OMat, first guess at the structure, which DFT may not use (13 atoms): 10 s on 4 vCPUs (AMD EPYC).", "r²SCAN single point, 7 runs (13 atoms, spin-polarised): from 10 s to 24 s (both of those: 4×4×4 k-mesh, light settings) on 4 vCPUs, summing to 1.8 min.", "r²SCAN single point, 9 runs (spin-polarised): from 6 s (13 atoms, 256 k-points, light settings) to 73 s (52 atoms, 64 k-points, light settings) on 16 vCPUs (AMD EPYC), summing to 4.3 min.", "r²SCAN relaxation, 2 runs (spin-polarised): 12 s (13 atoms, 196 k-points, 7 steps) and 79 s (26 atoms, 100 k-points, 10 steps) on 16 vCPUs (AMD EPYC).", "r²SCAN single point (13 atoms, 5×5×5 k-mesh, spin-polarised, light settings): 2.4 min on 4 vCPUs (AMD EPYC).", "r²SCAN single point with band energies (26 atoms, 256 k-points, bands at 154 k-points, spin-polarised): 99 s on 16 vCPUs (AMD EPYC).", "Together these used 2.3 vCPU-hours."]}}